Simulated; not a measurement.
{"formula": "Sr3Te2Se", "space_group": "P-3m1", "property": "surface energy and band edges", "of": {"face": "(1 0 -1 2)", "termination": "Sr3Te2Se, with Sr3Te2Se at 3.26 Å beneath it as cut"}, "method": {"name": "r²SCAN+rVV10 on a slab, with HSE06 for the band edges that are marked so", "program": "dft", "known_error": "In our tests on ten faces, ionisation energies were on average 0.4 eV off in HSE06 and 0.8 in r²SCAN, and up to 1.1 and 1.7 too low (MgO), and seven faces' affinities 0.3 and 0.4 eV off on average, and up to 0.9 and 1.2; the surface energy is untested."}, "notes": ["The cut breaks 6.3 Sr–Te (3.31 Å) and 3.1 Sr–Se (3.18 Å) bonds per nm², for the two new faces together.", "The slab is bare and stoichiometric. A learned potential (PET-OMat) chose its cut and starting positions, from which r²SCAN+rVV10 relaxed it, with its middle held. A reconstruction may have been missed.", "The remaining notes are on the crystal's structure and ground state.", "The gap in r²SCAN+rVV10 is typically 20 to 30% too narrow, by our tests.", "With spin–orbit coupling a gap in r²SCAN+rVV10 is usually too narrow, so it needn't be nearer the real one than the gap without."], "structure": {"cell": {"a": 4.61, "c": 11.32}, "sites": [["Sr", "1a", 0, 0, 0], ["Sr", "2d", "1/3", "2/3", 0.3467], ["Te", "2d", "1/3", "2/3", 0.8268], ["Se", "1b", 0, 0, 0.5]], "relaxed_in": "r²SCAN+rVV10", "starting_structure": "a calculated one from the Open Quantum Materials Database", "slab": {"atoms": 42, "thickness_A": 22.8, "surface_cell": {"a": 4.61, "b": 13.85, "gamma": 90.0}}}, "values": {"surface_energy_J_per_m2": 0.45, "ionisation_energy_eV": 4.61, "electron_affinity_eV": 2.53, "ionisation_energy_hse06_eV": 4.82, "electron_affinity_hse06_eV": 2.35, "gap_at_face_eV": 2.08, "tensile_surface_stress_averaged_over_directions_N_per_m": 0.7, "outer_atoms_move_out_from_slab_middle_A": {"Sr": {"least": -0.13, "greatest": -0.03}, "Te": 0.12, "Se": -0.1}}, "ground_state": {"method": "r²SCAN+rVV10", "program": "dft", "energy_above_hull_meV_per_atom": 15, "magnetic_order": "none"}, "notes_on_the_results": {"notes": ["The values leave out spin–orbit coupling, which takes the crystal's gap from 2.08 to 1.83 eV, and can move both band edges."]}, "run_times": {"this_property": ["The learned potential PET-OMat, first guess at the structure, which DFT may not use (6 atoms): 13 s on 4 vCPUs (AMD EPYC).", "The learned potential PET-OMat, screening and relaxations of candidate slabs, 3 runs (at most 128 atoms): from 38 s (1 face) to 2.9 min (14 faces) on 16 vCPUs (AMD EPYC), summing to 4.2 min.", "r²SCAN+rVV10 relaxation in a fixed cell, 10 runs (cell with vacuum): from 26 s (24 atoms, 8 k-points, 5 steps) to 88 s (72 atoms, 4 k-points, 4 steps) on 16 vCPUs (AMD EPYC), summing to 8.8 min.", "r²SCAN+rVV10 single point, 13 runs (cell with vacuum): from 17 s (48 atoms, 2 k-points) to 75 s (72 atoms, 6 k-points) on 16 vCPUs (AMD EPYC), summing to 7.4 min.", "r²SCAN+rVV10 single point, 6 runs: from 11 s (6 atoms, 70 k-points) to 36 s (24 atoms, 6 k-points, cell with vacuum) on 4 vCPUs (AMD EPYC), summing to 2.2 min.", "r²SCAN+rVV10 single point with band energies, 5 runs (cell with vacuum): from 49 s (36 atoms, 10 k-points, bands at 18 k-points) to 3.4 min (72 atoms, 6 k-points, bands at 14 k-points) on 16 vCPUs (AMD EPYC), summing to 10 min.", "r²SCAN+rVV10 single point with band energies (6 atoms, 50 k-points, bands at 1 k-point): 6 s on 4 vCPUs (AMD EPYC).", "HSE06 single point with band energies (6 atoms, 50 k-points, bands at 1 k-point): 18 s on 16 vCPUs (AMD EPYC).", "HSE06 single point, 5 runs (cell with vacuum): from 45 s (30 atoms, 3 k-points) to 2.5 min (48 atoms, 4 k-points) on 16 vCPUs (AMD EPYC), summing to 7.8 min.", "Together these used 10 vCPU-hours.", "These runs were for 5 cuts of its faces together."]}}